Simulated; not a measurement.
{"formula": "CaGe2O5", "space_group": "C2/c", "property": "point defect", "of": {"defect": "Ca vacancy"}, "method": {"name": "HSE06 supercell at one k-point, with the atoms held where r²SCAN left them after a search in PBEsol, and corrected for its size", "program": "VASP 6.6.1, with our DFT code for the band gap and the permittivities, and pydefect 0.10.1 for the correction"}, "notes": ["Charges from +2 to −2 were calculated, in a supercell of 80 atoms whose images lie 9.8 Å apart. There, at one mean-value k-point, away from Γ, VASP relaxed 39 defect structures with PBEsol, and then, with r²SCAN, the best at each charge that the defect held. A relaxation stops, often at its first step in the second functional, once it is predicted to gain under 4 meV more in the first or 8 meV in the second, and that gain is counted. One that runs out of steps may have up to 50 meV left. The size correction (after Kumagai and Oba) uses a static permittivity of 10.7 to 12.2 by axis.", "Only the nearest neighbours are listed, so longer bonds may be left out.", "The remaining notes are on the crystal's structure and ground state.", "A measured crystal that otherwise matches it is reported with a distortion to a lower symmetry, which the calculated one lacks.", "The gap in r²SCAN is typically 20 to 30% too narrow, by our tests."], "caution": "Some of these results are doubtful; see the notes after them.", "structure": {"cell": {"a": 6.558, "b": 8.786, "c": 6.887, "beta": 113.21}, "sites": [["Ca", "4e", 0, 0.3291, 0.25], ["Ge", "4a", 0, 0, 0], ["Ge", "4e", 0, 0.685, 0.25], ["O", "4e", 0, 0.0689, 0.25], ["O", "8f", 0.1055, 0.202, 0.6017], ["O", "8f", 0.1934, 0.44, 0.9267]], "relaxed_in": "r²SCAN", "starting_structure": "a calculated one from the Materials Project"}, "values": {"host_band_gap_eV": 4.63, "stable_charges": null, "transition_levels": [{"charges": "+2/+1", "above_valence_band_eV": 0.23, "below_conduction_band_eV": 4.4}, {"charges": "+1/-1", "above_valence_band_eV": null, "below_conduction_band_eV": null}, {"charges": "-1/-2", "above_valence_band_eV": 1.59, "below_conduction_band_eV": 3.04}]}, "ground_state": {"method": "r²SCAN", "program": "our DFT code", "energy_above_hull_meV_per_atom": 0, "magnetic_order": "none"}, "notes_on_the_results": {"notes": ["VASP then ran HSE06 on five of the defect's structures and on the perfect cell, with the atoms held. Those are the states that were stable in r²SCAN or might become so, and the hybrid hasn't tested any other charge. The valence-band top is the perfect cell's highest level, moved by r²SCAN's step from its k-point to the true top, and the gap of 4.6 eV is HSE06's by our DFT code.", "The study in r²SCAN has these doubts. The closed shell at a charge of 0 came out unstable beside a stable open one, from whose structure it wasn't started. So a lower form or spin of it may have been missed, and its energy and levels aren't settled. With the Fermi level at the valence-band top, Ge on Ca's site and a distant vacancy of Ge together cost 2.8 eV less, so there this vacancy may turn into such a pair. The hybrid ran only on its structures, so a level beside a charge of 0 isn't settled here either.", "As the Fermi level rises through the gap, the defect's charge seems to go from +2 to +1, then −1, then −2. (+2/+1) lies 0.23 eV above the valence-band top and 4.40 eV below the conduction-band bottom. (+1/−1) isn't settled, and came out 0.69 eV above the valence-band top and 3.94 eV below the conduction-band bottom. It takes more than one electron at once (negative U), and there the charge 0 lies 0.22 eV higher. (−1/−2) lies 1.59 eV above the valence-band top and 3.04 eV below the conduction-band bottom.", "Counting from the valence-band top, the study from r²SCAN's energies, in the same gap, has (+2/+1) at 0.18 eV; (+1/−1) at 0.59 eV; (−1/−2) at 1.60 eV. Not all of that study's levels are settled.", "At a charge of −2, its 7 nearest O (at first 2.29 to 2.50 Å away) move by up to 0.2 Å outwards. At a charge of −1, with one unpaired electron and 81% of the atoms' spin on one O, its 7 nearest O (at first 2.29 to 2.50 Å away) move by up to 0.2 Å outwards. At a charge of +1, with one unpaired electron and 90% of the atoms' spin on two O, one O atom nearby moves 1.2 Å, and then has 1 O at 1.33 Å, while one other O atom moves 0.6 Å. At a charge of +2, one O atom nearby moves 1.9 Å towards the site, and then has 2 O at 1.49 Å.", "At a charge of +2, HSE06 leaves a force of 1.5 eV/Å, net of any in the perfect cell, on an atom, so that state might gain up to some tenths of an eV by relaxing.", "At a charge of 0 or above, the vacancy's holes can bond the anions around it in many ways. So further starting structures brought those anions together, or moved one towards the empty site. The most promising new structures, if any, were also relaxed in r²SCAN, and count where it finds them clearly lower. A still lower one isn't ruled out. That near the valence-band top, and at so high a charge, (+2/+1) may not lie in the gap at all, given the error of the correction for the cell's size.", "In the study in r²SCAN, the last hole at a charge of +2 is bound hardly more deeply, if at all, than one that traps itself in the perfect crystal, which gains 0.87 eV with its self-interaction avoided. So it may belong or pass to the host, and that charge may not be stable. HSE06 often makes so wide a gap too narrow, by a few tenths of an eV or, in the widest, by over 2 eV, so levels may lie further from one edge or both than is given, and one just inside the true gap may be missed.", "Another form of this crystal is 2 meV per atom lower, so this one may be unstable to a distortion that this supercell can't hold."], "on_the_method": {"known_error": "This sort of defect wasn't checked systematically, but donors' levels deeper than 0.1 eV were 0.3 eV from measured ones on average, and anion vacancies' 0.5 eV."}}, "run_times": {"this_property": ["Our DFT code, r²SCAN single point (16 atoms, 48 k-points): 11 s on 4 vCPUs (Intel Xeon).", "Our DFT code, HSE06 single point with band energies (16 atoms, 30 k-points, bands at 1 k-point): 35 s on 16 vCPUs (Intel Xeon).", "Our DFT code, r²SCAN single point with band energies (16 atoms, 135 k-points, bands at 4 k-points): 22 s on 4 vCPUs (Intel Xeon).", "Our DFT code, r²SCAN DFPT Γ-point phonons, permittivity and Born charges with their ground state (16 atoms, 48 k-points, further k-points of its own for the field's response): 35 s on 16 vCPUs (AMD EPYC).", "pydefect, finite-size charge corrections, 38 runs: 1 to 3 s each on 4 vCPUs, summing to 92 s.", "Its runs, timed or not, include those on the perfect crystal, and the semilocal search for the defect's structures."]}}